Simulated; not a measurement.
{"formula": "Dy2HfS5", "space_group": "Pnma", "property": "orbital make-up of the electronic states", "method": {"name": "r²SCAN, with Löwdin's projections of the states", "program": "our DFT code", "known_error": "In our tests on 61 crystals, our DFT code and VASP agreed within 0.05 eV on a centre and 1 point on a share nine times in ten, but another choice of orbitals often changes a share by 10 to 60% of itself, and typically moves a centre by 0.1 eV, or by 0.3 for an early metal's d and 0.7 for a metal's p."}, "notes": ["Our DFT code projects the states on free atoms' orbitals, made orthogonal by Löwdin's method, and our own script averages over energy, so counts and shares are approximate.", "A shell's centre is the mean energy of the middle 80% of its filled states, over all its element's atoms, and its marks are the means around their 10% and 90% points. Its count includes its share of the bonds, so a formally empty shell has one too.", "Energies are from the valence-band top, and states are counted down to −17 eV. A shell may have gaps between its marks, so its centre is a mean and needn't be a level. Weight in a distant band can pull a mark far out, and the centre too.", "The shares of the highest filled and the lowest empty state are means over any states that are degenerate with them. Those within 0.3 eV can differ, since a flatter band nearby can outweigh that state.", "The rest of the states lies in shells that aren't named, such as most elements' outer s, or in no orbital, as between the atoms. Most metals' empty p shells aren't projected on, so their neighbours' counts and shares take in part of that weight.", "The d shell of Dy is wide enough to take in part of the neighbours' states, so its weight in the filled states can be too high.", "These states are calculated without spin–orbit coupling, which would split Hf 5d.", "The remaining notes are on the crystal's structure and ground state.", "Dy is calculated as trivalent, with its 4f electrons held in the core, so their moment and levels are left out. Its PAW file is pslibrary's, regenerated with an added f projector that was set by agreement with VASP.", "The gap in r²SCAN is typically 20 to 30% too narrow, by our tests.", "The ground state's values with spin–orbit coupling are our DFT code's without it, plus the changes that VASP finds in r²SCAN, since our DFT code can't add it with our PAW files that hold 4f electrons in the core."], "structure": {"cell": {"a": 11.524, "b": 7.719, "c": 7.243}, "sites": [["Dy", "8d", 0.1787, 0.0026, 0.0218], ["Hf", "4c", 0.4946, 0.25, 0.0751], ["S", "4c", 0.2073, 0.25, 0.3105], ["S", "4c", 0.3188, 0.25, 0.8324], ["S", "4c", 0.4966, 0.25, 0.4473], ["S", "8d", 0.0936, 0.0358, 0.6605]], "relaxed_in": "r²SCAN", "starting_structure": "a calculated one from the Materials Project"}, "values": {"filled_shells": {"Dy 5d": {"electrons_per_atom": 1.8, "centre_eV": null, "lower_mark_eV": null, "upper_mark_eV": -1.2}, "Hf 5d": {"electrons_per_atom": 2.6, "centre_eV": null, "lower_mark_eV": null, "upper_mark_eV": -1.2}, "S 3p": {"electrons_per_atom": 4.7, "centre_eV": -2.6, "lower_mark_eV": -4.6, "upper_mark_eV": -0.8}}, "shares_within_0.3_eV_of_the_valence_band_top_percent": {"S 3p": 90, "Hf 5d": 4, "Dy 5d": 3, "the rest": 3}, "shares_within_0.3_eV_of_the_conduction_band_bottom_percent": {"Dy 5d": 63, "Hf 5d": 15, "S 3p": 10, "the rest": 11}, "shares_of_the_highest_filled_state_percent": {"S 3p": 95, "Dy 5d": 2, "Hf 5d": 1, "the rest": 2}, "shares_of_the_lowest_empty_state_percent": {"Dy 5d": 70, "S 3p": 10, "Hf 5d": 9, "the rest": 11}}, "ground_state": {"method": "r²SCAN", "program": "our DFT code", "energy_above_hull_meV_per_atom": 5, "magnetic_order_without_4f_moments": "none"}, "notes_on_the_results": {"notes": ["Part of Dy 5d lies far down, among the s bands, which pull its lower mark down to −12.2 eV, and can pull its centre too, which comes out at −3.99 eV, so neither is given as a value.", "Part of Hf 5d lies far down, among the s bands, which pull its lower mark down to −11.6 eV, and can pull its centre too, which comes out at −3.85 eV, so neither is given as a value."]}, "run_times": {"this_property": ["Our DFT code, r²SCAN single point with density of states (32 atoms, 48 k-points, 280-point k-mesh for the density of states): 82 s on 16 vCPUs (AMD EPYC)."]}}